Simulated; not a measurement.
{"step": "CH3C(C)CH3* → CH3C(C)CH2* + H*", "face": "Ru(0001)", "about": "Part of a network of reactions for the thermal atomic layer deposition of Ru on itself. The slab was cut from the crystal at rev-vdW-DF2's lattice (a = 2.711, c = 4.276 Å), and is 6.4 Å thick, with its lowest 50% of atoms held. In rev-vdW-DF2's tests of this slab with Cl, CO and an adatom, a finer k-mesh than the energies' moved an energy of adsorption by up to 0.01 eV (0.5%), a wider cell (where the site was the same) by 0.01 eV (0.6%), and more held layers by 0.07 eV (3.3%), where the percentages are of those energies' mean size.", "method": "Plane-wave PAW DFT in our DFT code. rev-vdW-DF2 made the structures and vibrations, from starts that learned potentials proposed, and r²SCAN+rVV10, optB88-vdW and RPBE are single points on those structures. optB88-vdW is close kin to rev-vdW-DF2, so their agreement shows little, and RPBE has no dispersion, so it binds large fragments too weakly. A star marks what is adsorbed. Each fragment is alone in its cell on a clean face, where a film that grows is crowded and rough. Energies are electronic, with no zero-point energy unless they say so. The slab is Ru64, with its lowest 32 atoms held, in a cell of 1.02 nm² by 25 Å, with a dipole correction. Its k-mesh is 2×2 shifted for structures and 3×3 shifted for energies, which are extrapolated from a Gaussian smearing of 0.2 eV. Each energy had a search for lower electronic states. rev-vdW-DF2's also tested for a magnet, and the other methods have spin only where it found one. Wavenumbers are with the slab held still, so by the reduced mass the stretch of a bond to one of its atoms is too low, by up to about half where that atom is much the lighter. Reactants and products are each at their lowest found, and apart, from runs that aren't among those timed here. Atoms count as bonded within 1.22 times the sum of their covalent radii plus 0.1 Å, and hollows of different stacking aren't told apart.", "search": "The learned potential PET-MAD began 18 scans and 40 guesses with the bonds half made, and refined the lowest, which it also tried at 24 other places. Another learned potential climbed from 32 copies of the lowest tops. DFT tried 2 of the lowest paths, and a lower one may exist. Moves between sites and conformers are taken to be faster than the step. One calculator jumped between all these structures, which is the likely cause of any warning on its trajectory's energy.", "known_errors": ["Against 15 barriers of small molecules on Ru, Rh, Ir and NiAl, derived from measurements (three are those of functionals that match molecular beams, one of them RPBE), the mean absolute error was 0.41 eV (46% of the mean size) in rev-vdW-DF2, 0.50 (55%) in r²SCAN+rVV10, 0.35 (39%) in optB88-vdW and 0.16 (18%) in RPBE. On average rev-vdW-DF2 put the 7 from the gas 0.56 eV (77%) too low, the 5 splittings on the surface 0.29 eV (31%) too low and the 3 recombinations 0.28 eV (22%) too high. In rev-vdW-DF2, 29 differences between them of over 0.2 eV (0.87 on average) were 58% off, and 86% had the right sign. So rev-vdW-DF2 missed our pass mark (0.2 eV and 25%, with differences under 50% off and 85% right in sign). RPBE met it. Trends between faces are barely tested. No measured case had a halogen, a precursor or a large ligand, or was on Mo or a silicide.", "A random 162 steps were searched again on PET-MAD alone, about three times as hard and from another seed. In rev-vdW-DF2 its top was over 0.1 eV lower (about 14% of a typical barrier) in 24, and that much higher in 11. Only 10 of the lower ones were converged saddles that lead to the products, and those were at most 0.5 eV lower.", "As a test of the program alone, VASP made r²SCAN+rVV10 single points on the same structures for 1099 steps of smaller fragments without spin. Its barriers differed from our DFT code's by a mean 0.004 eV (0.6% of their mean size), and by at most 0.03."], "outcome": "The top is a saddle that was converged on DFT's forces, with a negative curvature along its mode. DFT relaxations from its two sides gave the structures before and after it. Those could stop at 0.05 eV/Å, so either may be a shelf and no true minimum.", "top_above_the_reactants_eV": {"rev-vdW-DF2": 0.71, "r²SCAN+rVV10": 0.73, "optB88-vdW": 0.83, "RPBE": 0.87, "range": "0.16 eV, 20% of their mean size (0.12 eV without RPBE)"}, "reaction_energy_eV": {"rev-vdW-DF2": -0.27, "r²SCAN+rVV10": -0.39, "optB88-vdW": -0.12, "RPBE": -0.04, "range": "0.35 eV, 171% of their mean size (0.27 eV without RPBE)", "signs": "agree"}, "rates": {"about": "By transition-state theory, at kT/h over the highest in free energy of the top and the two sides, with no tunnelling, diffusion or count of equivalent paths. Where two fragments meet, a constant is per site, and is to be multiplied by both coverages. The adsorbate's atoms vibrate harmonically on a rigid slab, with imaginary modes and those under 50 cm⁻¹ raised to that, which understates the entropy of what is loosely bound.", "°C": [200, 300, 400], "forward": {"rev-vdW-DF2_zero_point_change_to_the_top_eV": -0.16, "rev-vdW-DF2_prefactor_over_the_top_at_300_°C_per_s": "2.7e+12", "log10_rate_constant_per_s": {"rev-vdW-DF2": [6.5, 7.6, 8.3], "r²SCAN+rVV10": [6.3, 7.4, 8.2], "optB88-vdW": [5.2, 6.5, 7.5], "RPBE": [4.8, 6.2, 7.2], "range": [1.7, 1.4, 1.1], "range_without_RPBE": [1.3, 1.1, 0.8]}}, "backward": {"rev-vdW-DF2_zero_point_change_to_the_top_eV": -0.01, "rev-vdW-DF2_prefactor_over_the_top_at_300_°C_per_s": "1.0e+13", "log10_rate_constant_per_s": {"rev-vdW-DF2": [2.6, 4.5, 5.8], "r²SCAN+rVV10": [1.2, 3.3, 4.8], "optB88-vdW": [3.1, 4.9, 6.1], "RPBE": [3.4, 5.1, 6.4], "range": [2.2, 1.8, 1.6], "range_without_RPBE": [1.9, 1.6, 1.3]}}}, "in_rev-vdW-DF2": {"apart": {"CH3C(C)CH3*": "C to 3 Ru; C to 1 Ru", "CH3C(C)CH2*": "C to 3 Ru; C to 1 Ru; C to 2 Ru", "H*": "H to 3 Ru"}, "along_the_path": {"before": {"eV_against_the_top_on_the_structures_mesh": -0.72, "parting_C7–H9_Å": 1.1, "bonded": "C to 3 Ru; C to 1 Ru"}, "top": {"eV_against_the_top_on_the_structures_mesh": 0.0, "parting_C7–H9_Å": 1.57, "bonded": "C to 3 Ru; C to 1 Ru (×2); H to 1 Ru"}, "after": {"eV_against_the_top_on_the_structures_mesh": -0.96, "parting_C7–H9_Å": 3.84, "bonded": "C to 3 Ru; C to 1 Ru; C to 2 Ru; H to 3 Ru"}}, "at_the_top": {"bonds_to_the_slab_Å": {"C1–Ru(s)": [2.01, 2.01, 2.09], "C2–Ru(s)": [2.22], "C7–Ru(s)": [2.34], "H9–Ru(s)": [1.71]}, "own_bonds_Å": {"C1–C2": 1.43, "C2–C3": 1.51, "C2–C7": 1.51}, "bader_charge_e": -0.63, "bader_charges_e": {"C1": -0.52, "C2": -0.06, "C3": 0.03, "C7": -0.15}, "work_function_eV": {"clean": 5.3, "with_it": 4.75}, "d_band_centre_of_the_bonded_atoms_when_clean_eV": -1.46, "largest_move_of_a_slab_atom_Å": 0.12, "wavenumbers_cm-1": "972i 123 126 189 228 274 342 365 407 495 519 598 729 830 952 975 1027 1073 1146 1279 1346 1381 1416 1425 1645 2907 2908 2974 2983 3007", "structure_Å": "C1 0.00 0.00 1.27; C2 -0.37 1.10 2.11; C3 0.54 1.63 3.18; H4 0.41 2.72 3.31; H5 0.31 1.15 4.15; H6 1.60 1.43 2.95; C7 -1.84 1.37 2.28; H8 -2.05 2.40 2.61; H9 -2.66 0.43 1.32; H10 -2.32 0.69 3.01; Ru(s) -1.37 -0.82 0.05; Ru(s) 1.46 -0.75 0.11; Ru(s) 0.05 1.67 0.00; Ru(s) -2.63 1.63 0.10"}}, "run_times": ["a search for a fragment's poses with the learned potential PET-MAD (74 atoms): 150 s on 16 vCPUs (AMD EPYC).", "a search for a step's saddles with the learned potential PET-MAD (74 atoms): 685 s on 16 vCPUs (AMD EPYC).", "rev-vdW-DF2 search for a saddle and its ends in our DFT code, with the learned potential PET-MAD choosing the steps (74 atoms): 549 s on 16 vCPUs (AMD EPYC).", "rev-vdW-DF2 relaxation of a slab in our DFT code (64 atoms): 29 s on 16 vCPUs (AMD EPYC).", "rev-vdW-DF2 single point on a slab in our DFT code, with a search for lower electronic states, 3 runs (64 to 74 atoms): 18 to 319 s each on 16 vCPUs (AMD EPYC).", "r²SCAN+rVV10 single point on a slab in our DFT code, with a search for lower electronic states, 2 runs (64 to 74 atoms): 115 to 139 s each on 16 vCPUs (AMD EPYC).", "optB88-vdW single point on a slab in our DFT code, with a search for lower electronic states, 2 runs (64 to 74 atoms): 35 to 56 s each on 16 vCPUs (AMD EPYC).", "RPBE single point on a slab in our DFT code, with a search for lower electronic states, 2 runs (64 to 74 atoms): 31 to 42 s each on 16 vCPUs (AMD EPYC).", "searches for saddles and their ends with a learned potential, and not DFT (74 atoms): 31 s on one shared H100.", "rev-vdW-DF2 force constants of an adsorbate by finite differences in our DFT code, 2 runs (74 atoms): 366 to 376 s each on 16 vCPUs (AMD EPYC)."]}